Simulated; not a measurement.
{"formula": "Mo3Si4", "space_group": "I4/mmm", "property": "surface energy and work function", "of": {"face": "(1 1 0)", "termination": "Mo3Si4, with Mo3Si4 at 2.25 Å beneath it as cut"}, "method": {"name": "r²SCAN on a slab", "program": "dft", "known_error": "In our r²SCAN tests, work functions were 0.2 eV too low on average and up to 0.7 (37 faces of 16 crystals), and five elements' mean surface energies within 21% of measurement; compounds' are untested."}, "notes": ["The surface stress is rough: in our test on one face of a metal, it went from 0.8 to 1.9 N/m with the mesh and the thickness.", "The cut breaks 18.8 Mo–Mo (2.80 to 3.18 Å), 18.8 Mo–Si (2.56 to 2.60 Å) and 9.4 Si–Si (2.63 Å) bonds per nm², for the two new faces together.", "The slab is bare and stoichiometric. A learned potential (PET-OMat) chose its cut and starting positions, from which r²SCAN relaxed it. A reconstruction may have been missed, and no other thickness was tried."], "structure": {"cell": {"a": 3.184, "c": 18.898}, "sites": [["Mo", "2a", 0, 0, 0], ["Mo", "4e", 0, 0, 0.2941], ["Si", "4e", 0, 0, 0.141], ["Si", "4e", 0, 0, 0.4311]], "relaxed_in": "r²SCAN", "starting_structure": "a calculated one from the Alexandria database", "slab": {"atoms": 35, "thickness_A": 11.3, "surface_cell": {"a": 4.5, "b": 9.71, "gamma": 103.4}}}, "values": {"surface_energy_J_per_m2": 2.18, "work_function_eV": 4.33, "tensile_surface_stress_averaged_over_directions_N_per_m": 3.2, "outer_atoms_move_out_from_slab_middle_A": {"Mo": -0.11, "Si": 0.04}}, "ground_state": {"method": "r²SCAN", "program": "dft", "energy_above_hull_meV_per_atom": 34, "magnetic_order": "none"}, "run_times": {"this_property": ["The learned potential PET-OMat, first guess at the structure, which DFT may not use (7 atoms): 16 s on 4 vCPUs (Intel Xeon).", "The learned potential PET-OMat, screening and relaxations of candidate slabs, 3 runs (at most 112 atoms): from 32 s (1 face) to 1.7 min (14 faces) on 16 vCPUs, summing to 3.0 min.", "r²SCAN relaxation in a fixed cell (35 atoms, 32 k-points, cell with vacuum, 6 steps): 29 s on 16 vCPUs (AMD EPYC).", "r²SCAN single point (35 atoms, 72 k-points, cell with vacuum): 50 s on 16 vCPUs (Intel Xeon).", "r²SCAN single point, 2 runs (7 atoms): 51 s (2,088 k-points) and 81 s (2,023 k-points) on 4 vCPUs.", "r²SCAN relaxation in a fixed cell, 2 runs (cell with vacuum): 11 s (14 atoms, 144 k-points, 5 steps) and 38 s (28 atoms, 48 k-points, 6 steps) on 16 vCPUs (AMD EPYC).", "r²SCAN single point, 2 runs: 28 s (14 atoms, 289 k-points, cell with vacuum) and 51 s (7 atoms, 2,142 k-points) on 4 vCPUs (AMD EPYC).", "r²SCAN single point (28 atoms, 102 k-points, cell with vacuum): 46 s on 16 vCPUs (AMD EPYC).", "Together these used 1.8 vCPU-hours.", "These runs were for 3 cuts of its faces together."]}}